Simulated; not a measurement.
{"formula": "PdP2O6", "space_group": "C2/c", "property": "Seebeck coefficient against doping and temperature", "of": {"carriers": "holes"}, "method": {"name": "Boltzmann equation at a constant relaxation time, on HSE06's bands with spin–orbit coupling, as our own script fitted them to its levels and r²SCAN's", "program": "The DFT code and BoltzTraP2 26.3.1", "known_error": "In our only tests with gaps over 1 eV in r²SCAN, on three oxides and TiCoSb, whose gaps reach 2.2 eV, it fell short of all 14 measured coefficients, typically by a third."}, "notes": ["BoltzTraP2 interpolated the bands from 67 k-points that symmetry leaves distinct, and misses further points near the edges by about 1 meV.", "Each mass is that of one parabolic band with as many holes and the same conductivity or Seebeck coefficient.", "The values without an axis are for grains of all orientations side by side. In so low a symmetry the axes are the conductivity's principal ones, which are found anew at each doping and temperature.", "While one sign of carrier conducts, the coefficient depends on how the relaxation time changes with energy, and not on its length. The second set of values has scattering in proportion to the density of states, which in doped crystals missed measurements by more, nearly always falling short, and sometimes had the wrong sign.", "Doping only moves the Fermi level in the static crystal's bands, which is crude at 10²¹ per cm³. Phonon drag and polarons are left out, and whether the crystal can be so doped or so heated isn't calculated.", "The remaining notes are on the crystal's structure and ground state.", "In our tests on compounds of Rh, Ir, Pd, Pt or Au with oxygen or a halogen, the gap in r²SCAN was typically 30 to 50% narrower than HSE06's, which may itself be too wide."], "caution": "Some of these results are doubtful; see the notes after them.", "structure": {"cell": {"a": 8.902, "b": 12.071, "c": 4.596, "beta": 96.81}, "sites": [["Pd", "4e", 0, 0.2265, 0.25], ["P", "8f", 0.2315, 0.4235, 0.4433], ["O", "8f", 0.1053, 0.107, 0.4964], ["O", "8f", 0.1127, 0.3419, 0.5023], ["O", "8f", 0.1995, 0.4648, 0.1139]], "relaxed_in": "r²SCAN", "starting_structure": "a calculated one from the Alexandria database"}, "values": {"net_doping_per_cm3": [1e+18, 1e+19, 1e+20, 1e+21], "seebeck_coefficient_microvolt_per_K": {"300 K": [805, 606, 408, 207], "600 K": [827, 628, 430, 227], "900 K": [838, 639, 440, 238]}, "seebeck_coefficient_with_scattering_by_density_of_states_microvolt_per_K": {"300 K": [780, 582, 383, 186], "600 K": [819, 620, 422, 220], "900 K": [836, 638, 439, 238]}, "seebeck_coefficient_by_axis_microvolt_per_K": {"best conducting": {"300 K": [806, 607, 409, 208], "600 K": [826, 628, 429, 226], "900 K": [836, 638, 439, 236]}, "second": {"300 K": [797, 598, 399, 196], "600 K": [838, 640, 441, 241], "900 K": [852, 654, 455, 254]}, "third": {"300 K": [793, 594, 397, 206], "600 K": [824, 626, 428, 226], "900 K": [852, 653, 455, 255]}}, "conductivity_over_relaxation_time_1e18_per_ohm_m_s": {"300 K": [0.0032, 0.032, 0.32, 3.0], "600 K": [0.0019, 0.019, 0.19, 1.8], "900 K": [0.0013, 0.013, 0.13, 1.2]}, "conductivity_over_relaxation_time_by_axis_1e18_per_ohm_m_s": {"best conducting": {"300 K": [0.0085, 0.085, 0.85, 8.1], "600 K": [0.0052, 0.051, 0.51, 4.8], "900 K": [0.0035, 0.035, 0.35, 3.3]}, "second": {"300 K": [0.00054, 0.0054, 0.054, 0.51], "600 K": [0.00032, 0.0032, 0.032, 0.3], "900 K": [0.00023, 0.0023, 0.023, 0.22]}, "third": {"300 K": [0.00052, 0.0052, 0.051, 0.45], "600 K": [0.00031, 0.0031, 0.031, 0.29], "900 K": [0.00022, 0.0022, 0.022, 0.2]}}, "fermi_level_below_the_valence_band_top_eV": {"300 K": [-0.2, -0.14, -0.08, -0.01], "600 K": [-0.43, -0.32, -0.2, -0.07], "900 K": [-0.68, -0.5, -0.32, -0.14]}, "conductivity_mass_in_electron_masses": {"300 K": [8.8, 8.8, 8.9, 9.4], "600 K": [15, 15, 15, 16], "900 K": [21, 21, 21, 23]}, "seebeck_mass_in_electron_masses": {"300 K": [11, 11, 11, 10], "600 K": [6.6, 6.6, 6.6, 6.1], "900 K": [4.8, 4.8, 4.8, 4.4]}, "highest_power_factor_over_relaxation_time_1e10_W_per_m_K2_s": {"300 K": 13, "600 K": 9.3, "900 K": 7.1}, "doping_at_that_power_factor_per_cm3": {"300 K": 1e+21, "600 K": 1e+21, "900 K": 1e+21}, "seebeck_coefficient_at_that_power_factor_microvolt_per_K": {"300 K": 207, "600 K": 227, "900 K": 238}, "gap_of_these_bands_eV": 3.87}, "ground_state": {"method": "r²SCAN", "program": "dft", "energy_above_hull_meV_per_atom": 29, "magnetic_order": "none"}, "notes_on_the_results": {"notes": ["The holes are so heavy that they may hop rather than move in bands, which the calculation assumes.", "The bands are r²SCAN's, corrected by a fit to HSE06's own levels at 39 k-points. Near the edges the fit misses a point that is left out of it by about 3 meV, on average.", "The bands have a gap of 3.87 eV, against a gap of 2.08 eV in r²SCAN with spin–orbit coupling.", "Within 0.3 eV of their top, the valence bands have maxima at the zone-boundary point k = (0.5, 0.5, −0.5) (one valley), at the zone-boundary point k = (0.5, 0.5, −0.5) (one valley, 0.04 eV lower), at the zone-boundary point k = (0.5, 0.5, 0) (one valley, 0.28 eV lower) and at the zone-boundary point k = (0, 1, 0.5) (one valley, 0.30 eV lower). Here k is in the reciprocal axes of the conventional cell. Valleys with a barrier of under 15 meV between them count as one.", "The highest power factor is sought among the dopings of 10¹⁷ to 10²¹ per cm³ that give the coefficient the carriers' own sign, and leave the Fermi level within 0.5 eV of the gap. At 300, 600 and 900 K it is still rising at one of those limits.", "The remaining notes are on the crystal's structure and ground state.", "The crystal lies 29 meV per atom above another structure of this formula, a measured one (COD 1530535) in space group Pmna."]}, "run_times": {"this_property": ["r²SCAN+SOC single point with band energies, 4 runs (18 atoms, 45 k-points): from 8 s (bands at 9 k-points) to 18 s (bands at 54 k-points) on 16 vCPUs, summing to 47 s.", "Gaussian-process model of a hybrid's correction to the bands, 3 runs: 1 to 2 s each on 4 vCPUs (AMD EPYC), summing to 5 s.", "HSE06+SOC single point with band energies, 2 runs (18 atoms, 16 k-points, light settings): 2.2 min (bands at 12 k-points) and 2.4 min (bands at 18 k-points) on 16 vCPUs (Intel Xeon).", "BoltzTraP2, band interpolation and Boltzmann transport (18 atoms, 10 bands, 67 irreducible k-points): 5 s on 4 vCPUs (AMD EPYC).", "BoltzTraP2, band interpolation and search for valleys (18 atoms, 10 bands, 67 irreducible k-points): 2 s on 4 vCPUs (AMD EPYC).", "Together these used 87 vCPU-minutes."]}}